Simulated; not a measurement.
{"formula": "SnBr2", "space_group": "P6_3/m", "property": "lattice thermal conductivity", "of": {"temperature_K": 300}, "method": {"name": "the phonons' Boltzmann equation with three-phonon, four-phonon and isotope scattering, and wave-like tunnelling between branches, on forces from r²SCAN+rVV10", "program": "The DFT code, phono3py 4.13 and FourPhonon 1.3, with our own scripts for the force constants", "known_error": "In our tests near 300 K, some in PBEsol, crystals that were too anharmonic for this method or had imaginary modes came out at 0.3 to 4 times the measured value."}, "notes": ["An element's sites are numbered in the order in which the structure lists them.", "Wavevectors q are in the reciprocal axes of the conventional cell.", "The values leave out spin–orbit coupling.", "The remaining notes are on the crystal's structure and ground state.", "The gap of a halide in r²SCAN+rVV10 is typically 25 to 35% too narrow, by our tests."], "caution": "Some of these results are doubtful; see the notes after them.", "values": {"conductivity_W_per_m_K": null}, "structure": {"cell": {"a": 12.351, "c": 4.326}, "sites": [["Sn", "6h", 0.1061, 0.4138, 0.25], ["Br", "6h", 0.2417, 0.2344, 0.25], ["Br", "6h", 0.5177, 0.1358, 0.25]], "relaxed_in": "r²SCAN+rVV10", "starting_structure": "a calculated one from the Materials Project"}, "ground_state": {"method": "r²SCAN+rVV10", "program": "dft", "energy_above_hull_meV_per_atom": 0, "magnetic_order": "none"}, "notes_on_the_results": {"notes": ["The conductivity isn't settled, since at 300 K the calculated widths of its phonons are on average 12.9% of their frequencies, and we trust this perturbation theory only up to 8%. The fitted force constants give no imaginary phonon.", "Much of the heat would pass by tunnelling between modes, which this method overestimates in a crystal of weakly bound layers, chains or molecules. The solution itself came to 0.40 W/(m K), as a mean over directions. That and the figures below may be far off, and count as no values. In our tests, crystals that were too anharmonic mostly came out at 0.4 to 0.9 times their measured conductivities, but CuI at 4 times. The force constants were fitted to the forces in 78 randomly displaced supercells, with Born charges found by perturbation theory with r²SCAN.", "By direction, the solution came to 0.26 W/(m K) in the plane of a and b, and 0.68 along c. The lowest isn't settled, since much of it is tunnelling between modes, which this method overestimates across weakly bound layers or chains.", "The heat capacity is 1.28 MJ/(m³ K). In displacements as large as classical thermal motion's, the cubic forces are 23% of the harmonic ones. The strongest bonds set that figure, which says little of a loosely held atom. Over all the modes, most of which carry little heat, the phonons' widths are on average 12.9% of their frequencies. Four-phonon collisions make 20% of the scattering of those that carry the heat.", "Half of the heat is carried by phonons below 21 cm⁻¹, and nine tenths below 73, in a spectrum that reaches 180. Half is carried by free paths of over 5.0 nm, in modes that hold 0.77% of the heat capacity. Half is carried by phonons that are faster than 1.1 km/s, and half by those that live longer than 5.1 ps. These medians follow whichever modes still carry the heat, so more scattering can raise them.", "By frequency, in steps of 20 cm⁻¹ from zero, the shares of the heat are 45, 29, 13, 5, 3 and 1%, with 4% above 120. By branch, counted from the lowest at each wavevector, the first 6 carry 20, 21, 12, 11, 2 and 4%, and the other 48 together 31%.", "These are the 8 modes with the largest shares of the heat on this mesh of 375 wavevectors, each with its number of equivalent wavevectors, its frequency, speed and lifetime, and their joint share: branch 4 at q = (1/5, 0, 1/15), ×12, 21 cm⁻¹, 2.4 km/s, 6.8 ps, 7.5%; branch 2 at q = (1/5, 0, 0), ×6, 10 cm⁻¹, 1.6 km/s, 19 ps, 5.3%; branch 2 at q = (1/5, 0, 1/15), ×12, 12 cm⁻¹, 1.5 km/s, 13 ps, 5.2%; branch 3 at q = (1/5, 0, 0), ×6, 13 cm⁻¹, 1.9 km/s, 13 ps, 5.2%; branch 1 at q = (1/5, 0, 1/15), ×12, 10 cm⁻¹, 1.1 km/s, 15 ps, 3.8%; branch 3 at q = (0, 0, 1/15), ×2, 15 cm⁻¹, 2.8 km/s, 14 ps, 3.5%; branch 1 at q = (1/5, 0, 0), ×6, 8 cm⁻¹, 1.1 km/s, 21 ps, 3.0%; branch 1 at q = (1/5, 0, 2/15), ×12, 17 cm⁻¹, 1.6 km/s, 6.4 ps, 2.5%. The modes nearest Γ also stand for the longer waves that the mesh misses, so their shares, and those of the lowest frequencies, depend on the mesh. The four-phonon rates are sampled at random, so the lifetime and share of a mode that is scattered mostly that way can be far off.", "It would be 14% higher without four-phonon scattering, the same with one isotope of each element, and 1% lower by relaxation times, which treat every collision as resisting the flow. Tunnelling between modes gives 52% of it, or 0.21 W/(m K), which is left out of the shares of the heat above. Our own correction for the longest sound waves, which phono3py's mesh samples poorly, gives 7% of the conductivity. In grains of 100 nm, whose walls scatter every phonon, it is 0.38 W/(m K), or 95% as much. That includes 0.21 W/(m K) of tunnelling, which was calculated again with the walls' scattering added to the modes' widths. Of the heat in those grains, tunnelling aside, half is carried below 22 cm⁻¹ and nine tenths below 78, and the lowest three branches carry 48%. Tunnelling isn't calculated again for the mean values without four-phonon scattering and with one isotope of each element, but is held at 0.21 W/(m K).", "By the fitted force constants, the lowest optical mode at Γ is 19 cm⁻¹, moving the atoms mostly perpendicular to c, with 71% of its kinetic energy on Sn and 29% on Br (17% on Br1 and 12% on Br2); and the lowest mode of the waves that double the cell, at M, is 13 cm⁻¹, moving the atoms mostly perpendicular to c, with 52% of its kinetic energy on Sn and 48% on Br (26% on Br1 and 22% on Br2). Under 40 cm⁻¹ the fit can be off by tens of cm⁻¹, and can hide a weak instability. A mode can be low because its atoms are heavy, so these shares needn't show which atom is held most loosely.", "At 300 K its phonons are strongly damped. Heat then also shifts their frequencies, which is left out, and can change the value by a third or more.", "A separate calculation of its harmonic spectrum, by frozen waves, found no imaginary mode at its own wavevectors."]}, "run_times": {"this_property": ["Drawing of randomly displaced supercells: 1 s on 4 vCPUs (AMD EPYC).", "r²SCAN+rVV10 single point, 72 runs: from 8 s (72 atoms, 1 k-point) to 60 s (90 atoms, 3 k-points) on 16 vCPUs (AMD EPYC), summing to 15 min.", "r²SCAN+rVV10 single point, 10 runs (54 atoms, 1 k-point): 13 to 18 s each on 4 vCPUs (AMD EPYC), summing to 2.5 min.", "r²SCAN DFPT permittivity and Born charges with their ground state (18 atoms, 63 k-points, further k-points of its own for the field's response): 22 s on 16 vCPUs (AMD EPYC).", "phono3py and FourPhonon, phonon Boltzmann transport with three-phonon scattering and randomly sampled four-phonon processes, after a fit of force constants to given forces (18 atoms, 375 three-phonon q-points): 3.4 min on 16 vCPUs (AMD EPYC).", "Together these used 5.3 vCPU-hours."]}}